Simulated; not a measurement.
{"what": "Modifying a surface, as before an etch: added HF, on a rearranged form of fluorinated hexagonal La₂O₃(0001), with F", "coverage": "1 HF molecule in the cell, which is 0.8 per nm², or 1/9 for each (1×1) cell of the unreconstructed face", "series": "The coverage changes, through 1, 2, 4, 6 and 8 in the cell.", "method": "Plane-wave PAW DFT in our DFT code, with a smooth cutoff centred on 570 eV, a Γ-centred 2×2 mesh, a dipole correction, and Gaussian smearing of 0.02 eV, extrapolated to zero. Slabs and gases were relaxed in r²SCAN+rVV10. RPBE, rev-vdW-DF2 and HSE06 are single points on the r²SCAN+rVV10 structures and lattice, and of those only rev-vdW-DF2 has dispersion. The cell keeps the untreated lattice, so a modified layer can be strained. Energies have no zero-point, thermal or spin–orbit terms, and none is a barrier. Each slab's energy had a search for lower electronic states, spin-polarised ones included (a lighter one in HSE06). Each gas is the lowest of a few shapes, in each functional's own lowest spin, which needn't be the measured ground state.", "starting_surface": "La₃₆F₁₈O₄₅, over 120.3 Å². The slab was cut from the bulk crystal, with 2 layers of five planes, of which the lowest is held. Some of the top layer's O were each exchanged for two F, at places that were sought with the learned potential PET-MAD and ranked in r²SCAN+rVV10. That layer is an oxyfluoride, with about a quarter of the F below the surface. Its back is bare and relaxed. The ending has many forms. This is the lowest that a search found in this cell, and an adsorbate may bring about a lower one. All that, and any count in its name, describes the surface as it was first made. A further search with nothing added, on learned potentials and then in DFT, found a rearranged form, which is the start here. Its energy against the first, in eV a cell, is -5.70 in r²SCAN+rVV10, -5.58 in RPBE and -5.46 in rev-vdW-DF2. Back bonds broken: 10 La–O and 21 La–F. New ones: 32 La–F and 12 La–O. Atoms other than H, N, O, S and halogens that lie over 1.2 Å from the first places that they best match: 9 La (up to 2.3 Å). A real surface needn't have this form.", "search": "Basin hopping with short anneals, on the learned potentials PET-MAD-XS and PET-MAD-S (1.6), which have no spin, tried 4,529 structures, with the added atoms on the surface, in its bonds and beneath it. The lowest from a search that began on the surface as it was first made was a start and a candidate too. The surface's own atoms could move, but none was added or lost. A structure didn't count if a molecule had come off (but for a hydride that hydrogen bonds hold), if two like added atoms had bonded, if one lay among the held atoms, or if it stood over 6 Å above the starting top. DFT calculated 17 of them and relaxed 13, with PET-MAD-S choosing the optimiser's steps. The lowest in this cell needn't be the real surface's form, nor one that it can reach.", "known_errors": "This surface's values haven't been checked against measurements. On elemental metals, r²SCAN+rVV10 overbound 14 measured adatoms by a mean 12% of their bonds (0.41 eV), and RPBE erred by 5%. Against nine measured enthalpies of reactions among main-group gases, the bare electronic energies were off by a mean 2% (0.16 eV) in r²SCAN+rVV10, 8% in RPBE, 5% in rev-vdW-DF2 and 2% in HSE06. Against four of tungsten's fluorides, which also lack spin–orbit coupling, r²SCAN+rVV10 overbound by a mean 7% (0.9 eV). Removal energies haven't been checked against measurements, and aren't etch rates. They can jump by several eV between coverages, with how well the hole heals. Of about 1,600 whose remaining atoms another calculation also reached, a fifth were over 10% lower with the rest in its lowest known form. RPBE's removal energies can be far below the others'. In one test each on Si, TiN and HfO₂, relaxing the slabs in RPBE at its own volume raised them by 1, 5 and 19% (up to 0.65 eV), which closed under a fifth of that difference. A second search, twice as hard and from another seed, ended over 0.05 eV a cell above or below the first in 3 of 78 plain overlayers, and in 33 of 76 rebuilt layers. Those 33 differed by a median 3% of the mean reaction energy (0.04 eV), and four by over 10%. On the same structures and one k-point, VASP differed from our DFT code by a mean 0.7% in both 173 reaction energies (0.01 eV) and 100 removal energies (0.03 eV). Lower structures can still have been missed. A rebuilt layer's shift of levels depends on the structure that its search ended in, which all the methods share. In 76 such layers a second search moved it by a mean 22% (0.24 eV) in r²SCAN+rVV10, and by up to 2 eV, with a change of sign. It moved 78 plain overlayers' shifts by a mean 4%, and seven of those by 0.05 to 0.5 eV.", "lowest_structure_in_r²SCAN+rVV10": "Back bonds broken in the cell: 2. Added atoms that lie beneath a neighbour, other than H on N, O or a halogen: 1. Still whole: 0 of the 1 HF. New bonds among the surface's own atoms: 1 La–O.", "reaction_energies_eV (negative is downhill)": [{"reaction": "HF(g) → HF(surface, split or whole)", "mean_from_the_starting_surface": {"r²SCAN+rVV10": -1.34, "RPBE": -0.45, "rev-vdW-DF2": -1.05, "HSE06": -0.94}, "methods_on_its_sign": "they agree"}], "taking_off_an_atom": {"about": "The energy to take one atom of the surface into the gas, alone or with ligands from within 5 Å. PET-MAD-S ranked up to 12 unlike atoms that have enough within that reach, mostly with only their own and the nearest others, and DFT relaxed what the easiest of those left behind. That had no further search, so each value is an upper bound on its reaction's energy in this cell. A lone atom was taken from a modified site. Bonds and moves are net changes, since a like atom can drop into the hole. Only these products were tried.", "from_this_surface": [{"leaves_as": "LaF₃(g)", "its_unpaired_electrons_in_r²SCAN+rVV10": 0, "energy_eV": {"r²SCAN+rVV10": 6.8, "RPBE": 3.66, "rev-vdW-DF2": 5.92, "HSE06": 5.36}, "methods_on_the_sign": "they agree", "bonds_cut": {"La–O": 3, "La–F": 9}, "its_ligands": "It had 3 of its 3 ligands already.", "atoms_tried": 6, "largest_move_of_the_rest_Å": 0.78}]}, "the_modified_layer": {"about": "All in r²SCAN+rVV10, as means over each group. For the surface's own atoms, two numbers are the values before and after the modification. Bonds are judged by distance. A back bond joins two of the starting surface's atoms, other than H and terminal groups, and counts as broken once it's 25% longer or another atom has gone into it. ICOHP (more negative for a stronger covalent bond, and not a bond energy) and the bond order ICOBI come from our DFT code's own, still provisional projection, and compare only between bonds of the same elements. Bader's charges are left out where their basins are in doubt. Löwdin's depend on the projection, and show only trends. An H on an anion can lie near enough to La to count as bonded to it, here and in the removals, which is only a contact.", "added_atoms": [{"atoms": "1 F, bonded to 4 La, with at least one of those over 0.6 Å above it", "height_over_those_Å": 0.12, "Bader_charge_e": -0.81, "Löwdin_charge_e": -0.43, "F–La": {"length_Å": 2.562, "range_Å": [2.36, 2.79], "ICOHP_eV": -2.2, "ICOBI": 0.24}}, {"atoms": "1 H, bonded to 1 O", "height_over_those_Å": 0.96, "Bader_charge_e": 0.55, "Löwdin_charge_e": 0.39, "H–O": {"length_Å": 0.962, "ICOHP_eV": -9.42, "ICOBI": 0.84}}], "lowest_and_highest_added_atom_over_the_starting_top_Å": [-1.89, 1.2], "mean_distance_to_the_nearest_like_added_atom_Å": {"F": 11.79, "H": 11.79}, "the_surface's_atoms": [{"atoms": "4 La, bonded to 1 F of the added atoms", "rise_Å": -0.01, "Bader_charge_e": [2.21, 2.23], "change_of_Löwdin_charge_e": 0.02, "back_bonds_an_atom": {"before": 7.2, "kept": 6.8, "broken": 0.5}, "kept_back_bonds": {"to": "F, O", "length_Å": [2.45, 2.452], "ICOHP_eV": [-3.14, -3.12], "ICOBI": [0.406, 0.401]}}, {"atoms": "1 lifted O, bonded to 1 H of the added atoms", "rise_Å": 2.09, "Bader_charge_e": [-1.37, -1.32], "change_of_Löwdin_charge_e": -0.08, "back_bonds_an_atom": {"before": 4.0, "kept": 2.0, "broken": 2.0, "new": {"La": 1.0}}, "kept_back_bonds": {"to": "La", "length_Å": [2.379, 2.614], "ICOHP_eV": [-4.11, -2.46], "ICOBI": [0.6, 0.338]}}], "broken_back_bonds_in_the_cell": 2}, "levels_eV": {"about": "The edges are the highest filled and lowest empty levels on the mesh, from the vacuum over the top face. The whole slab's are often states of its untreated back, so the upper half's take only levels with a third or more of their weight above about the starting slab's middle, and can jump by 1 eV or more as a level crosses that share. They are a thin slab's, which may be surface states, and aren't the bulk's ionisation energy or electron affinity.", "edges": {"r²SCAN+rVV10": {"before": {"whole_slab": [-5.61, -1.07], "upper_half": [-6.32, -1.07]}, "after": {"whole_slab": [-5.35, -0.87], "upper_half": [-6.06, -0.87]}}, "HSE06": {"before": {"whole_slab": [-6.22, -0.87], "upper_half": [-7.08, -0.87]}, "after": {"whole_slab": [-5.95, -0.85], "upper_half": [-6.74, -0.85]}}}, "rise_of_the_vacuum_level_over_the_held_atoms'_potential": {"r²SCAN+rVV10": -0.25, "RPBE": -0.24, "rev-vdW-DF2": -0.25, "HSE06": -0.26}}, "other_structures": {"others_that_r²SCAN+rVV10_relaxed_to_within_0.01_to_0.2_eV_a_cell": 4, "some_with_other_sites_or_bonds (which needn't be the next lowest)": [{"r²SCAN+rVV10_energy_above_this_one_eV_a_cell": 0.15, "added_atoms": "1 F bonded to 3 La, with at least one of those over 0.6 Å above it; 1 H bonded to 1 O. Broken bonds of the surface's own: 3. New ones: 3."}, {"r²SCAN+rVV10_energy_above_this_one_eV_a_cell": 0.71, "added_atoms": "1 F bonded to 1 H and 1 La; 1 H bonded to 1 F. Broken bonds of the surface's own: 0."}]}, "structure": {"about": "Relaxed in r²SCAN+rVV10, in Cartesian Å, and without its 54 deepest atoms.", "cell": [[11.786, 0.0, 0.0], [-5.893, 10.207, 0.0], [0.0, 0.0, 31.0]], "added": ["H 5.83 1.16 14.51", "F 3.76 2.36 11.42"], "others": ["O 5.84 1.16 13.55", "F 0.01 4.53 13.46", "F 7.81 4.52 13.35", "F -1.98 7.97 13.35", "F 5.88 7.94 13.33", "F 9.81 1.09 13.32", "F 1.99 7.96 13.32", "F 3.95 4.44 13.26", "F 2.05 1.16 13.26", "La 1.84 3.47 12.26", "La -1.95 3.41 12.24", "La -0.01 6.78 12.24", "La 7.85 6.80 12.19", "La 3.93 6.81 12.18", "La 5.89 10.19 12.18", "La -1.89 10.14 12.15", "La 5.99 3.36 12.15", "La 7.79 0.03 12.13", "O -1.97 5.67 11.52", "O 0.00 2.28 11.51", "O 1.95 5.66 11.51", "O 8.00 2.36 11.49", "O -0.01 8.90 11.49", "O 5.90 5.66 11.48", "O -3.92 9.06 11.48", "O 3.93 9.07 11.45", "F 5.82 1.17 10.96", "F 1.98 3.39 9.81", "F -1.94 3.42 9.78", "F 0.00 6.77 9.78", "F 0.01 0.01 9.78", "F 3.92 6.79 9.78", "F 7.86 6.80 9.77", "F 3.86 0.00 9.75", "F 5.85 3.46 9.75", "F 1.99 10.19 9.74", "La -0.01 9.08 8.72", "La 7.84 2.26 8.72", "La -1.96 5.67 8.70", "La 3.93 9.07 8.70", "La 1.96 5.66 8.70", "La 0.00 2.27 8.70", "La -3.94 9.07 8.69", "La 5.89 5.67 8.69", "La 3.94 2.25 8.64"]}, "run_times": ["r²SCAN+rVV10 relaxation of the starting surface in our DFT code, with other functionals' single points, 2 runs (99 atoms): 763 to 1,169 s each on 16 vCPUs (AMD EPYC, Intel Xeon).", "r²SCAN+rVV10 relaxations of a gas in our DFT code, with other functionals' single points, 2 runs (2 to 4 atoms): 230 to 1,851 s each on 8 vCPUs (AMD EPYC, Intel Xeon).", "relaxations with the treatment undone, on the learned potential PET-MAD-S (1.6): 23 s on 16 vCPUs (Intel Xeon 6975P-C).", "HSE06 single points in our DFT code, from r²SCAN+rVV10's states, 2 runs (99 to 101 atoms): 49 to 84 s each on one H100.", "basin hopping on the learned potentials PET-MAD-XS and PET-MAD-S (1.6), 2 runs (101 atoms): 966 to 1,023 s each on 16 vCPUs (AMD EPYC).", "r²SCAN+rVV10 relaxations of a coverage's candidates in our DFT code, with other functionals' single points (101 atoms): 6,185 s on 16 vCPUs (Intel Xeon Platinum 8488C).", "r²SCAN+rVV10 relaxations of the surfaces that products leave behind, in our DFT code, with other functionals' single points (97 atoms): 2,392 s on 16 vCPUs (Intel Xeon)."]}